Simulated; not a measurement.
{"formula": "CsSbF6", "space_group": "R-3", "property": "band gap", "method": {"name": "HSE06, without phonons or spin–orbit coupling, but for the values that name the coupling", "program": "dft"}, "notes": ["The change that spin–orbit coupling makes to the gap is from HSE06 made self-consistent with it.", "Coordinates of k are in the reciprocal axes of the conventional cell."], "values": {"band_gap_eV": 7.85, "gap_type": "indirect", "valence_top_at": "zone-boundary point k = (0.5, 0, 0.5)", "conduction_bottom_at": "Γ", "least_direct_gap_eV": 7.93, "least_direct_gap_at": "Γ", "band_gap_with_spin_orbit_eV": 7.83, "least_direct_gap_with_spin_orbit_eV": 7.93}, "structure": {"cell": {"a": 7.867, "c": 8.088}, "sites": [["Cs", "3a", 0, 0, 0], ["Sb", "3b", 0, 0, 0.5], ["F", "18f", 0.051, 0.2156, 0.6376]], "relaxed_in": "r²SCAN", "starting_structure": "a measured one from the Crystallography Open Database"}, "ground_state": {"method": "r²SCAN", "program": "dft", "energy_above_hull_meV_per_atom": 0, "band_gap_eV": 6.39, "band_gap_with_spin_orbit_eV": 6.39, "magnetic_order": "none"}, "notes_on_the_results": {"on_the_method": {"known_error": "In our tests on 19 halides to which it gave over 6 eV, HSE06 was 2 eV narrower than the measured gap on average."}}, "run_times": {"this_property": ["HSE06 single point with band energies (8 atoms, 54 k-points, bands at 2 k-points): 11 s on 16 vCPUs (AMD EPYC).", "HSE06 single point (8 atoms, 32 k-points): 6 s on 16 vCPUs (AMD EPYC).", "HSE06+SOC single point (8 atoms, 32 k-points): 25 s on 16 vCPUs (AMD EPYC).", "Together these used 11 vCPU-minutes."]}}